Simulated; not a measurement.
{"material": "A free film of monoclinic (P2₁/c) ZrO2 with (100) faces, 6 layers of cations thick, at its crystal's own lattice, with 1 × (O added as a peroxide) on each face of the cell", "series": ["A free film of monoclinic (P2₁/c) ZrO2 with (100) faces, 6 layers of cations thick, at its crystal's own lattice, with both faces ended alike. What changes is the ending.", "A free film of ZrO2 with faces that come from the fluorite cube's {100}, 6 layers of cations thick, at its crystal's own lattice, with 1 × (O added as a peroxide) on each face of the cell. What changes is the phase and its face.", "A free film of a compound in the phase monoclinic (P2₁/c) with (100) faces, 6 layers of cations thick, at its crystal's own lattice, with 1 × (O added as a peroxide) on each face of the cell. What changes is the compound.", "A free film of monoclinic (P2₁/c) ZrO2 with (100) faces, 6 layers of cations thick, at its crystal's own lattice, with n × (O added as a peroxide) on each face of the cell. What changes is the number n."], "method": "Plane-wave PAW DFT in VASP 6.6.1, with static nuclei and a 600 eV cutoff, on a neutral periodic film of Zr12O26 with 14 Å of vacuum and a dipole correction. It was cut from the crystal's r²SCAN+rVV10 structure (indexed on a cell of 5.130, 5.234 and 5.291 Å at 90.0°, 99.1° and 90.0°), with a face of 5.234 × 5.291 Å at 90.0°. Energies are on a 2×2 k-mesh that is shifted off Γ. Levels are on a 2×2 one with Γ, which can miss a band's edge, and so are HSE06's energies, as differences from r²SCAN+rVV10's. One-shot HSE06 is HSE06's energy and levels on r²SCAN+rVV10's orbitals, without self-consistency. There is no vibrational energy, substrate or electrode. The learned potential PET-MAD, with an electrostatic term of ours, relaxed 369 arrangements of a face on 1 cut of the crystal, with the inside held, and then 39 whole films. It also relaxed 4 starts made from the forms that like films take at another thickness or strain, in a smaller cell or in a like compound. With steps from PET-MAD, r²SCAN+rVV10 relaxed 3 structures, and this is the lowest that keeps the phase. The others ended +0.00 and +0.14 eV from it. No larger cell was searched, and no other phase unless this film or a like one fell into it. Every atom was free, with no symmetry. The other functionals' values are single points on that structure and on its crystal's. By our own marks, a film keeps its phase if at most a twentieth of its middle layers' bonds break, as few are new, and as vectors they lie within 0.42 Å of the crystal's on average. A bond that moves by over 1.2 Å counts as broken.", "known_errors": ["We have no measured energy for this sort of ending.", "The crystals' ionisation energies in HSE06, one-shot or self-consistent, against 9 from photoemission on oxides and GaN: 7% off on average (our mark is 10%), and 3 are too large in size; the changes between them are 71% off (mark 50%), and 24 of 27 go the right way. This missed our marks.", "A search with twice the effort, from another seed, found a lower form, by over 0.02 J/m², in 3 of 34 films with an ending or moved ions that keep their phase. The largest gain was 0.09 J/m², or 8% of their mean surface energy.", "The records give the forms so found, but a film with no such start may have missed as much.", "In PBEsol, Quantum ESPRESSO's energies for each area differ from VASP's by 1.1% on average, in 82 of our bare films.", "On average over the 319 of our bare ZrO2 films that had both, one-shot HSE06 differs from self-consistent HSE06 by 0.2% in the energy for each area, +0.05 eV (+0.6%) in the ionisation energy and +0.12 eV (+2.4%) in the gap."], "thickness_at_the_crystal's_density_nm": 1.52, "r²SCAN+rVV10_phase": "Of the 40 bonds that its middle has as cut, it has broken 0, and it has made 0 new. As vectors they lie 0.03 Å from the crystal's. The coordination there is 6.7. So it keeps its phase.", "energies": {"about": "The film's energy over that of its crystal and the gases, for the area of its two faces, so it's their mean. The cell takes up 1 O2, as free molecules at 0 K.", "surface_energy_J_per_m2": {"r²SCAN+rVV10": 2.146, "r²SCAN": 1.989, "PBEsol": 1.751, "LDA": 1.799, "one-shot HSE06": 1.974, "HSE06": 1.963, "spread_as_percent_of_the_main_value": 18}, "the_compound's_usual_phase": "monoclinic (P2₁/c)", "the_film's_energy_over_that_phase's_crystal_and_the_gases_meV_per_cation": {"r²SCAN+rVV10": 618.3, "r²SCAN": 573.1, "PBEsol": 504.3, "LDA": 518.4, "one-shot HSE06": 568.7, "HSE06": 565.5}, "coverage": "3.61 × (O added as a peroxide) per nm²", "energy_of_the_change_from_the_bare_film_eV": {"for": "each (O added as a peroxide)", "r²SCAN+rVV10": 0.337, "r²SCAN": 0.446, "PBEsol": 0.265, "LDA": -0.032, "one-shot HSE06": 0.601, "HSE06": 0.585, "methods_agree_on_the_sign": "no"}}, "r²SCAN+rVV10_stress": {"about": "The film's stress beyond its crystal's, as the mean of its two faces. It's positive where a face would shrink, and x is along the cell's first axis.", "surface_stress_N_per_m": {"xx": 0.63, "yy": -1.17, "xy": -0.08}}, "levels_eV": {"the_top's_vacuum_over_the_bottom's": {"r²SCAN+rVV10": 0.0, "r²SCAN": 0.0, "PBEsol": 0.0, "LDA": 0.0, "HSE06": 0.0}, "about_the_edges": "Against the vacuum beside each face. The film's own edges are its last filled and first empty levels, wherever in the film they lie. The crystal's edges are those of the bulk, placed by the mean potential at the middle layers' cations, so they leave out surface states and confinement.", "the_film's_own_edges": {"r²SCAN+rVV10": {"top": {"ionisation_energy": 7.3, "electron_affinity": 3.67}, "bottom": {"ionisation_energy": 7.3, "electron_affinity": 3.67}, "gap": 3.63}, "one-shot HSE06": {"top": {"ionisation_energy": 8.1, "electron_affinity": 3.23}, "bottom": {"ionisation_energy": 8.1, "electron_affinity": 3.23}, "gap": 4.87}, "HSE06": {"top": {"ionisation_energy": 8.11, "electron_affinity": 3.35}, "bottom": {"ionisation_energy": 8.11, "electron_affinity": 3.35}, "gap": 4.76}}, "the_crystal's_edges": {"r²SCAN+rVV10": {"top": {"ionisation_energy": 7.88, "electron_affinity": 3.74}, "bottom": {"ionisation_energy": 7.88, "electron_affinity": 3.74}, "gap": 4.14}, "one-shot HSE06": {"top": {"ionisation_energy": 8.62, "electron_affinity": 3.3}, "bottom": {"ionisation_energy": 8.62, "electron_affinity": 3.3}, "gap": 5.32}, "HSE06": {"top": {"ionisation_energy": 8.64, "electron_affinity": 3.42}, "bottom": {"ionisation_energy": 8.64, "electron_affinity": 3.42}, "gap": 5.22}}, "change_in_the_crystal's_ionisation_energy_from_the_bare_film_as_the_faces'_mean": {"r²SCAN+rVV10": 0.1, "one-shot HSE06": 0.11, "HSE06": 0.12, "methods_agree_on_the_sign": "yes"}, "a_triplet's_energy_over_this_state_in_r²SCAN+rVV10": "about 4.0. "}, "r²SCAN+rVV10_structure": {"about": "Coordinations are Hoppe's effective ones, with their weighted bond lengths. An anion's charge is Bader's, with its hydrogens'. A face's anions are those down to 1.2 Å under its outer layer of cations.", "space_group_within_0.05_A": "P-1", "its_cut_leaves_two_like_faces": true, "the_crystal": {"coordination": 6.7, "bond_A": 2.143, "bader_charge_e": 2.67, "anions": ["4 O on 3 cations at 2.10 Å, -1.31 e", "4 O on 4 cations at 2.21 Å, -1.36 e"]}, "layers_of_cations_from_the_top": {"coordination": [6.2, 6.7, 6.7, 6.7, 6.7, 6.2], "bond_A": [2.131, 2.139, 2.144, 2.144, 2.139, 2.131], "bader_charge_e": [2.59, 2.66, 2.67, 2.67, 2.66, 2.59]}, "spacings_between_them_A": [2.232, 2.809, 2.26, 2.809, 2.232], "their_changes_from_the_crystal's_percent": [-1.4, 0.3, -0.1, 0.3, -1.4], "each_face's_anions_and_any_foreign_ones_inside": {"top": ["1 O on 2 cations at 1.96 Å, -1.19 e", "2 O on 4 cations at 2.24 Å, -1.37 e", "2 O of a peroxide on 2 cations at 2.19 Å, -0.65 e"], "bottom": ["1 O on 2 cations at 1.96 Å, -1.19 e", "2 O on 4 cations at 2.24 Å, -1.37 e", "2 O of a peroxide on 2 cations at 2.19 Å, -0.65 e"]}, "cell_A": [[5.234, 0.0, 0.0], [0.0, 5.291, 0.0], [0.0, 0.0, 29.1]], "fractional_positions": {"O": "0.7141 0.0140 0.7591; 0.6869 0.5430 0.7481; 0.9534 0.1210 0.7407; 0.2412 0.5053 0.6869; 0.2722 0.0031 0.6814; 0.7484 0.9762 0.6645; 0.7601 0.4846 0.6619; 0.3403 0.3988 0.6006; 0.1563 0.8970 0.5991; 0.8407 0.2460 0.5745; 0.6541 0.7489 0.5740; 0.2580 0.1619 0.5093; 0.2408 0.6624 0.5090; 0.7573 0.6383 0.4910; 0.7401 0.1389 0.4907; 0.3441 0.5518 0.4260; 0.1574 0.0546 0.4255; 0.8420 0.4037 0.4009; 0.6579 0.9021 0.3994; 0.2382 0.8161 0.3381; 0.2500 0.3246 0.3355; 0.7262 0.2977 0.3186; 0.7571 0.7954 0.3131; 0.0449 0.1796 0.2593; 0.3114 0.7578 0.2519; 0.2842 0.2868 0.2409", "Zr": "0.9332 0.7523 0.7136; 0.5628 0.2628 0.7105; 0.0485 0.2342 0.6358; 0.4524 0.7401 0.6349; 0.5431 0.4059 0.5390; 0.9551 0.9063 0.5386; 0.0431 0.3943 0.4614; 0.4551 0.8947 0.4609; 0.5460 0.5607 0.3651; 0.9498 0.0663 0.3642; 0.4356 0.0379 0.2895; 0.0652 0.5482 0.2864"}}, "run_times": ["a crystal's r²SCAN+rVV10 relaxation in VASP, with steps from PET-MAD (12 atoms): 274 s on 16 vCPUs (AMD EPYC).", "a search of the faces with the learned potential PET-MAD, 5 runs (36 to 38 atoms): 106 to 289 s each on 16 vCPUs (AMD EPYC, Intel Xeon).", "a film's r²SCAN+rVV10 relaxation in VASP, with steps from PET-MAD, 5 runs (36 to 38 atoms): 450 to 1,826 s each on 16 vCPUs (AMD EPYC, Intel Xeon).", "relaxations with the learned potential PET-MAD, 3 runs (36 to 38 atoms): 18 to 31 s each on 8 vCPUs (AMD EPYC, Intel Xeon).", "a film's single points in VASP, in r²SCAN+rVV10, r²SCAN, PBEsol and the LDA, with Bader's charges by critic2, 2 runs (36 to 38 atoms): 609 to 767 s each on 16 vCPUs (AMD EPYC).", "a film's r²SCAN+rVV10 single point in VASP, as a triplet (38 atoms): 1,969 s on 16 vCPUs (Intel Xeon).", "a film's one-shot HSE06 single point in VASP, after one in r²SCAN+rVV10, 2 runs (36 to 38 atoms): 437 to 444 s each on 16 vCPUs (AMD EPYC).", "a film's HSE06 single point in VASP, after one in r²SCAN+rVV10, 2 runs (36 to 38 atoms): 2,000 to 2,737 s each on 32 vCPUs (AMD EPYC, Intel Xeon).", "a crystal's single points in VASP, in r²SCAN+rVV10, r²SCAN, PBEsol and the LDA, with Bader's charges by critic2 (12 atoms): 187 s on 8 vCPUs (AMD EPYC).", "a crystal's one-shot HSE06 single point in VASP, after one in r²SCAN+rVV10, 2 runs (12 atoms): 177 to 197 s each on 8 vCPUs (AMD EPYC).", "a crystal's HSE06 single point in VASP, after one in r²SCAN+rVV10 (12 atoms): 854 s on 16 vCPUs (AMD EPYC).", "a crystal's single points in VASP, in r²SCAN+rVV10, r²SCAN, PBEsol and the LDA, with Bader's charges by critic2 (12 atoms): 179 s on 16 vCPUs (AMD EPYC).", "a crystal's HSE06 single point in VASP, after one in r²SCAN+rVV10 (12 atoms): 1,148 s on 32 vCPUs (AMD EPYC).", "a molecule's r²SCAN+rVV10 relaxation in VASP, with steps from PET-MAD, and its single points in the other functionals (2 atoms): 832 s on 16 vCPUs (AMD EPYC)."]}